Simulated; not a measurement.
{"formula": "WRuIr2", "space_group": "Cmcm", "property": "electric field gradients and quadrupole couplings", "method": {"name": "r²SCAN", "program": "dft", "known_error": "These runs use's own PAW data, which differ from the ground state's."}, "notes": ["The gradients are for atoms at rest. Vzz is the tensor's principal value of largest size. A coupling is the size of eQVzz/h, for the isotope's tabulated quadrupole moment Q (Stone, IAEA, INDC(NDS)-0833, 2021).", "Spin–orbit coupling is left out, which can move the gradients at and beside W and Ir. In our tests it moved some heavy elements' by next to nothing, and Bi's in Bi₂Se₃ by over half.", "We haven't compared a gradient at W with measurement, so the known error doesn't cover it."], "caution": "Some of these results are doubtful; see the notes after them.", "values": {"sites": {"W": {"Vzz_1e21_V_per_m2": -7.61, "asymmetry": 0.07}, "Ru": {"Vzz_1e21_V_per_m2": -4.45, "asymmetry": 0.2, "isotope": "101Ru", "quadrupole_coupling_size_MHz": 49.5, "highest_NQR_line_MHz": 14.7}, "Ir": {"Vzz_1e21_V_per_m2": -8.25, "asymmetry": 0.32, "Vzz_axis": "along c", "isotope": "191Ir", "quadrupole_coupling_size_MHz": 163, "highest_NQR_line_MHz": 82.8}}}, "structure": {"cell": {"a": 5.468, "b": 9.55, "c": 4.373}, "sites": [["W", "4c", 0, 0.1685, 0.25], ["Ru", "4c", 0, 0.6661, 0.25], ["Ir", "8g", 0.2484, 0.4163, 0.25]], "relaxed_in": "r²SCAN", "starting_structure": "a guess, made by putting other elements into another crystal's structure, and relaxing or resizing it with learned potentials"}, "ground_state": {"method": "r²SCAN", "program": "dft", "energy_above_hull_meV_per_atom": 0, "magnetic_order": "none"}, "notes_on_the_results": {"notes": ["By Löwdin's projections in the DFT code, Ir's d orbitals hold 7.84 electrons, and dxy + dx²−y² − (dxz + dyz)/2 − dz² is +0.01, with z along the axis of Vzz. These counts move charge from anions to cations, so they compare only between sites with like neighbours, and to about 0.03 electron. A positive imbalance makes Vzz more positive, but uneven p orbitals, which aren't counted, often outweigh it.", "The gradient at Ir is less sure than the known error says.", "At W and Ru, a coarser mesh of k-points may change the gradient by up to a quarter, or by 0.04 × 10²¹ V/m² where it is small.", "The remaining notes are on the crystal's structure and ground state.", "Learned potentials relaxed some other structures of this formula and put them higher, and DFT didn't calculate them, so one may still be lower."]}, "run_times": {"this_property": ["r²SCAN single point with electric field gradients (8 atoms, 3,510 k-points): 3.5 min on 4 vCPUs (Intel Xeon).", "r²SCAN single point with electric field gradients on a coarser k-mesh as a check (8 atoms, 1,728 k-points): 2.1 min on 4 vCPUs (Intel Xeon).", "r²SCAN single point (8 atoms, 891 k-points): 36 s on 4 vCPUs (AMD EPYC).", "Together these used 25 vCPU-minutes."]}}